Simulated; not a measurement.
{"formula": "Cu2WTe4", "space_group": "I-42m", "property": "dielectric response", "method": {"name": "r²SCAN perturbation theory for the field, and r²SCAN+rVV10 finite displacements for the vibrations, at 0 K", "program": "dft", "known_error": "In our tests against measurements, in r²SCAN, electronic permittivities over 5, in transition metals' compounds, were typically 16% too high (12 crystals), and static ones under 20 in those compounds were 13% off (10, mostly measured at room temperature)."}, "notes": ["In our tests on crystals that have gaps under 1.5 eV and no Pb or Bi, the electronic permittivity was up to 40% off.", "Our six compounds of Cu had electronic permittivities 15 to 38% too high.", "The indices and the reflectance, at normal incidence, hold well below the gap and above the vibrations, and the polarisability is by Clausius and Mossotti's relation. A single permittivity is a mean over directions, and the single index and the reflectance follow from the mean electronic permittivity. The principal indices are listed lowest first, and the birefringence is their spread.", "Tensors have x along a and y in the plane of a and b, and a Born tensor is that of the atom at its site's listed position, with a row for each direction of the field.", "The listed frequencies are harmonic, at Γ and transverse, with each degenerate set given once. Stability away from Γ wasn't calculated.", "The static permittivity is for a cell that keeps its shape, so it leaves out any part from a piezoelectric strain.", "The values leave out spin–orbit coupling.", "The remaining notes are on the crystal's structure and ground state.", "r²SCAN+rVV10 puts Cu's and Ag's filled d levels too high, so such a compound's gap is typically 0.6 to 1.1 eV too narrow, and can close.", "With spin–orbit coupling a gap in r²SCAN+rVV10 is usually too narrow, so it needn't be nearer the real one than the gap without."], "caution": "Some of these results are doubtful; see the notes after them.", "values": {"static_permittivity": 11.0, "electronic_permittivity": 10.6, "ionic_permittivity": 0.45, "refractive_index": 3.25, "principal_refractive_indices": [3.077, 3.331, 3.331], "birefringence": 0.254, "reflectance_below_the_gap": 0.28, "electronic_polarisability_Å3_per_formula_unit": 35.4, "static_permittivity_tensor": [[11.6, 0, 0], [0, 11.6, 0], [0, 0, 9.74]], "electronic_permittivity_tensor": [[11.1, 0, 0], [0, 11.1, 0], [0, 0, 9.47]], "born_charges_e": [{"site": "Cu", "mean": 0.08, "tensor": [[0.17, 0, 0], [0, 0, 0], [0, 0, 0.06]]}, {"site": "W", "mean": 1.34, "tensor": [[1.71, 0, 0], [0, 1.71, 0], [0, 0, 0.61]]}, {"site": "Te", "mean": -0.37, "tensor": [[-0.47, -0.59, -1.01], [-0.59, -0.47, -1.01], [-0.45, -0.45, -0.18]]}], "infrared_active_frequencies_cm-1": [63, 74, 103, 154, 171, 181, 239, 246], "permittivity_that_each_adds": [0.05, 0.07, 0.15, 0.01, 0.0, 0.0, 0.16, 0.01], "other_optical_frequencies_cm-1": [72, 104, 136, 186, 192], "highest_polar_longitudinal_frequency_cm-1": 247}, "structure": {"cell": {"a": 5.728, "c": 11.866}, "sites": [["Cu", "4c", 0, 0.5, 0], ["W", "2a", 0, 0, 0], ["Te", "8i", 0.2509, 0.2509, 0.1326]], "relaxed_in": "r²SCAN+rVV10", "starting_structure": "a calculated one from the Alexandria database"}, "ground_state": {"method": "r²SCAN+rVV10", "program": "dft", "energy_above_hull_meV_per_atom": 34, "magnetic_order": "none"}, "notes_on_the_results": {"notes": ["The least direct gap is only 0.92 eV in r²SCAN+rVV10, whose gaps are usually too narrow, so the electronic permittivity and the figures that grow with it may be too large. In our tests r²SCAN's ε∞ was 7% above measurement in GaAs, but 29% in Cu₂O, whose band edge has d states.", "Of the 0.45 that the ions add to the mean permittivity, 0.16 comes from the vibration at 239 cm⁻¹ (kinetic energy 44% Te, 43% W and 12% Cu), 0.15 from that at 103 cm⁻¹ (68% Te, 21% W and 11% Cu) and 0.07 from that at 74 cm⁻¹ (75% Te and 23% W). The polar vibrations' mean frequency, weighted by what each adds and taken over inverse squares, is 104 cm⁻¹.", "The lowest optical vibration's kinetic energy is 81% Te and 18% Cu, and the highest one's 49% Te, 39% W and 12% Cu.", "The remaining notes are on the crystal's structure and ground state.", "An estimate puts this formula's other structure higher. It rests on a stored DFT result in the DFT code's r²SCAN+rVV10."]}, "run_times": {"this_property": ["r²SCAN+rVV10 finite-difference Γ-point phonons with their ground state (7 atoms, 147 k-points): 94 s on 16 vCPUs (Intel Xeon).", "r²SCAN DFPT permittivity and Born charges with their ground state (7 atoms, 147 k-points, further k-points of its own for the field's response): 31 s on 16 vCPUs (Intel Xeon).", "Together these used 33 vCPU-minutes."]}}